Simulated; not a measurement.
{"formula": "C2H2F3KO4S", "space_group": "P2_1/c", "property": "band gap", "method": {"name": "HSE06, without phonons or spin–orbit coupling, but for the values that name the coupling", "program": "dft"}, "notes": ["HSE06's band edges were sought on its k-mesh, at points where the ground state's bands lie at or near their edges, and where its own levels pointed to a narrower gap. So a place that symmetry doesn't fix is usually taken from those bands, and is only rough.", "Coordinates of k are in the reciprocal axes of the conventional cell."], "values": {"band_gap_eV": 7.75, "gap_type": "indirect, but nearly direct", "valence_top_at": "near k = (0, 0.42, 0)", "conduction_bottom_at": "Γ", "least_direct_gap_eV": 7.77, "least_direct_gap_at": "Γ", "band_gap_with_spin_orbit_eV": 7.75}, "structure": {"cell": {"a": 11.562, "b": 6.97, "c": 8.917, "beta": 107.25}, "sites": [["K", "4e", 0.0681, 0.1679, 0.2109], ["H", "4e", 0.261, 0.6359, 0.466], ["H", "4e", 0.4049, 0.7477, 0.543], ["C", "4e", 0.3331, 0.6698, 0.5729], ["C", "4e", 0.3836, 0.0163, 0.1518], ["O", "4e", 0.076, 0.6851, 0.5931], ["O", "4e", 0.1444, 0.5273, 0.2478], ["O", "4e", 0.1418, 0.5411, 0.9724], ["O", "4e", 0.2909, 0.7191, 0.1809], ["S", "4e", 0.153, 0.6447, 0.117], ["F", "4e", 0.2993, 0.1191, 0.1949], ["F", "4e", 0.4225, 0.1262, 0.0532], ["F", "4e", 0.4763, -0.0107, 0.2823]], "relaxed_in": "r²SCAN+rVV10", "starting_structure": "a measured one from the Crystallography Open Database"}, "ground_state": {"method": "r²SCAN+rVV10", "program": "dft", "energy_above_hull_meV_per_atom": 221, "band_gap_eV": 6.51, "magnetic_order": "none"}, "notes_on_the_results": {"notes": ["Spin–orbit coupling doesn't change the gap in r²SCAN on this structure, and so is taken not to change HSE06's.", "The remaining notes are on the crystal's structure and ground state.", "Its volume ends 5% smaller than in the measured structure from which it began. The calculation leaves out thermal and zero-point expansion."], "on_the_method": {"known_error": "In our tests on 19 crystals other than halides to which it gave over 6 eV, HSE06 missed the measured gap, mostly an edge of absorption, by 0.65 eV on average, and was usually too narrow."}}, "run_times": {"this_property": ["HSE06 single point with band energies (52 atoms, 8 k-points, bands at 5 k-points): 34 s on 16 vCPUs (AMD EPYC).", "r²SCAN single point, 2 runs (52 atoms): 10 s (18 k-points) and 19 s (60 k-points) on 16 vCPUs (AMD EPYC).", "r²SCAN single point with band energies, 3 runs (52 atoms, 18 k-points): from 11 s (bands at 8 k-points) to 37 s (bands at 60 k-points) on 16 vCPUs (AMD EPYC), summing to 69 s.", "r²SCAN+SOC single point with band energies (52 atoms, 18 k-points, with a search for the band edges over many further k-points): 46 s on 16 vCPUs (AMD EPYC).", "Together these used 47 vCPU-minutes.", "Of these, the runs added for a study of the band edges with spin–orbit coupling (methods run: r²SCAN, r²SCAN+SOC) used 38 vCPU-minutes.", "A calculation may also rest on runs that weren't added for it."]}}